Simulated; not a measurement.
{"material": "amorphous SiO₂/largely crystalline HfO₂ with an oxide layer of 75% Ge and 25% Ca", "family": "dipole layers between amorphous silica and largely crystalline hafnia", "design": {"dopant": "Ge", "codopant": "Ca", "share": 25}, "added_cations_1e14_per_cm2": {"Ca": 1.81, "Ge": 5.44}, "method": "Learned potentials made this structure. NEP89 quenched the two films, and PET-MAD relaxed them, and then, with every mass set to 25 u, melted the middle of the stack at 5000 K, held it at 3200 K for 4.5 ps, cooled it to 1400 K in 9 ps and then to 100 K, and relaxed it. r²SCAN at 500 eV (PAW, Γ point, dipole correction) then relaxed it for up to 12 steps, towards 0.12 eV/Å. Atoms tagged 0 stayed where the potentials put them, and those tagged 2 moved as one body. The undoped stacks' and crystalline oxides' values were calculated beforehand in the DFT code, with the same PAW files. A threshold shift is the vacuum step of a blank, which is the same stack with a layer of HfO₂, less this stack's.", "check_against_measurements": "This method missed its check: for six elements, differences between mean shifts were 0.32 V off, where 0.25 was allowed and predicting no change gives 0.44. That supports a large change's direction, and not its size. The other quantities are unchecked. No measured shift was compared for Ca. No measured shift was compared for Ge.", "limits": "There is no silicon channel, gate metal or fixed charge, and the layer was put at the interface by hand. The potentials have no explicit long-range electrostatics. PET-MAD's energies favour large dipoles more than r²SCAN's do, so it probably exaggerates differences between layers. The slab's free faces can set its gap. The melt's height is fixed by an assumed volume for each oxide, which the added thickness mostly repeats.", "note": "This is one small glass. Its step scatters from glass to glass by 0.6 to 1.2 V, depending on the layer, so only the mean of many is a prediction. A state's shares are as the DFT code divides it among the atoms, and another division would give other shares.", "zero_of_the_shifts": "The blank only adds HfO₂ to HfO₂, which should shift nothing, yet its vacuum step lies 0.26 ± 0.05 V from that of the stack with no layer, for an unknown cause. So the zero of these shifts is unsure by about that much, and those from the blank were mostly more negative than the measured ones. This layer's mean shift is negative from the blank and positive from the stack with no layer, so the calculation doesn't show which way it moves a threshold.", "threshold_shift_of_all_cells_V": {"mean": -0.26, "standard_error": 0.087, "cells": 128, "mean_from_the_stack_with_no_layer": 0.005}, "r2SCAN": {"vacuum_step_hafnia_less_silica_eV": -1.114, "slab_gap_eV": 4.033, "highest_filled_state_shares": {"Si": 0.0, "O": 0.94, "Hf": 0.06, "Ge": 0.0, "Ca": 0.0}, "lowest_empty_state_shares": {"Si": 0.0, "O": 0.39, "Hf": 0.6, "Ge": 0.0, "Ca": 0.0}, "threshold_shift_V": -0.968, "largest_force_left_eV_per_angstrom": 0.4, "dopants": {"Ca": {"effective_coordination_number": 3.49, "oxygen_bond_angstrom": 2.25, "share_of_its_oxygens_on_Si": 0.75, "share_of_its_oxygens_on_Hf": 0.12}, "Ge": {"effective_coordination_number": 3.97, "oxygen_bond_angstrom": 1.751, "share_of_its_oxygens_on_Si": 0.36, "share_of_its_oxygens_on_Hf": 0.5}}, "Si_O_Si_bridges": 42, "oxygens_on_one_Si": 12, "O_O_bonds": 0}, "structure_from_the_learned_potentials": {"cell_angstrom": [10.5, 10.5, 29.0], "elements": "Si Si Si O O Si O Si O O O O O Si O Si O Si O O O Si O O Si O O O O O Si Si Si O Si Si O Si O O O O Si O Si O O O O O Si Si O O O Si Si O O O Si O O Si O O O O O O O O Hf O O O Hf O O O O O O O O O O O Hf Hf O O O O Hf O Hf Hf Hf Hf Hf O O O O Hf O Hf O Hf Hf O O O O Hf O O Hf O Hf Hf Hf O O Hf Hf O Hf Hf O O O O Hf O O O O O O O O O O O O O O Ge Ge O O Ge O Ca O O Ge O Ge O Ca O O Ge", "tags": "1000001001111010101000100000111111001100000110100011111111101111011010001222122122122221111112211121212112121222112111222112211122122121112212211111111111111111111111", "positions_angstrom": [[3.633, 6.193, 11.871], [4.351, 6.326, 8.794], [2.448, 8.462, 7.946], [2.838, 4.144, 6.106], [7.627, 9.33, 5.248], [5.653, 1.527, 7.695], [5.044, 0.926, 9.033], [7.677, 0.293, 5.942], [6.146, 0.677, 6.376], [8.7, 9.283, 14.136], [10.124, 3.293, 13.834], [6.879, 4.533, 10.713], [3.812, 6.374, 10.305], [7.079, 5.138, 6.048], [7.394, 9.843, 10.973], [1.261, 4.443, 6.355], [1.14, 3.381, 10.376], [0.442, 7.311, 6.296], [4.653, 9.933, 10.878], [1.574, 8.473, 6.562], [0.241, 3.421, 5.554], [9.214, 2.897, 5.871], [3.783, 7.64, 12.544], [8.537, 1.519, 5.212], [8.112, 7.9, 5.878], [5.745, 7.101, 8.636], [7.882, 7.853, 7.499], [10.353, 6.924, 7.747], [9.321, 4.168, 9.616], [10.033, 10.139, 11.681], [0.085, 7.507, 9.259], [8.975, 9.992, 10.478], [4.603, 8.403, 13.723], [0.469, 6.097, 10.029], [7.291, 6.694, 8.488], [4.309, 4.074, 6.784], [7.49, 3.753, 13.568], [8.987, 4.453, 13.464], [3.362, 9.729, 8.294], [4.557, 2.524, 7.096], [8.149, 4.062, 5.486], [8.451, 0.153, 7.36], [8.473, 1.536, 8.228], [9.496, 8.666, 9.691], [3.78, 0.092, 9.646], [7.405, 5.312, 7.64], [1.458, 8.386, 9.227], [3.285, 7.091, 7.86], [7.002, 2.208, 8.298], [9.685, 7.836, 5.444], [6.017, 10.177, 11.762], [8.336, 5.056, 10.572], [8.181, 6.531, 9.823], [3.767, 3.326, 10.156], [2.208, 5.522, 12.478], [9.848, 1.74, 14.286], [3.105, 4.217, 13.06], [8.963, 0.933, 9.663], [9.358, 1.673, 15.87], [4.376, 4.826, 8.219], [2.527, 2.62, 10.765], [9.122, 5.131, 12.007], [3.043, 4.505, 14.658], [0.398, 4.522, 9.486], [0.984, 4.418, 7.975], [2.597, 1.007, 10.287], [3.622, 9.329, 14.59], [9.368, 2.627, 7.468], [9.306, 5.67, 14.488], [7.318, 6.586, 5.314], [1.026, 5.926, 5.718], [5.529, 4.662, 5.858], [3.161, 0.135, 16.041], [3.768, 6.344, 21.966], [6.256, 1.098, 23.725], [3.768, 9.844, 21.968], [3.484, 2.979, 19.653], [6.298, 6.345, 21.768], [1.051, 6.34, 21.789], [6.602, 6.458, 18.802], [6.255, 4.596, 23.722], [3.456, 1.091, 23.786], [7.326, 1.187, 19.963], [8.695, 8.092, 23.788], [1.01, 4.591, 23.745], [6.256, 8.101, 23.718], [9.025, 2.838, 21.974], [9.786, 4.524, 20.209], [0.692, 4.51, 18.443], [5.611, 0.64, 18.769], [7.279, 4.345, 19.782], [9.884, 2.859, 18.189], [3.181, 2.064, 15.724], [6.297, 9.852, 21.764], [2.307, 6.342, 23.369], [9.781, 9.757, 18.23], [2.5, 6.618, 20.023], [5.828, 4.388, 18.225], [10.143, 1.089, 22.269], [8.42, 9.967, 19.681], [7.548, 9.843, 23.353], [4.273, 7.766, 19.983], [1.052, 9.843, 21.788], [4.675, 4.584, 20.06], [5.075, 2.514, 18.323], [2.307, 2.84, 23.368], [2.048, 4.598, 19.938], [10.14, 4.589, 22.271], [5.974, 5.129, 16.373], [7.548, 6.342, 23.356], [2.307, 9.842, 23.369], [9.025, 9.84, 21.972], [9.038, 8.02, 20.023], [9.89, 1.038, 20.047], [6.3, 2.841, 21.766], [8.513, 2.805, 19.68], [7.491, 7.547, 16.214], [7.402, 0.434, 17.538], [7.548, 2.839, 23.355], [3.455, 8.092, 23.785], [4.886, 4.594, 22.249], [9.08, 7.6, 15.083], [8.318, 6.069, 19.888], [1.052, 2.836, 21.786], [3.771, 2.843, 21.97], [0.104, 7.82, 18.298], [0.368, 1.087, 18.146], [0.402, 8.026, 13.636], [4.886, 8.096, 22.247], [4.888, 1.094, 22.249], [4.435, 10.34, 17.432], [1.011, 8.093, 23.746], [8.694, 4.589, 23.786], [4.307, 1.14, 20.213], [10.141, 8.092, 22.271], [1.265, 8.116, 19.897], [0.105, 7.671, 16.279], [0.472, 0.589, 14.054], [1.012, 1.093, 23.746], [8.698, 1.088, 23.787], [1.868, 2.317, 18.607], [9.025, 6.341, 21.976], [3.454, 4.593, 23.784], [8.602, 1.295, 13.326], [2.654, 2.791, 12.452], [9.58, 6.049, 18.312], [1.661, 6.383, 18.181], [6.076, 1.314, 12.273], [3.665, 4.341, 17.64], [5.517, 7.832, 18.77], [10.233, 9.594, 13.324], [7.469, 3.137, 17.644], [6.495, 1.734, 15.197], [7.068, 2.045, 13.58], [4.488, 4.893, 12.466], [5.766, 2.846, 10.453], [4.798, 7.622, 17.197], [6.509, 9.21, 19.152], [5.924, 6.817, 16.077], [1.195, 4.22, 16.479], [2.855, 3.679, 16.248], [1.493, 10.44, 16.981], [1.283, 6.205, 14.713], [5.263, 7.164, 14.516], [5.816, 9.282, 13.074], [7.682, 1.792, 16.53]]}, "structure_after_r2SCAN": {"cell_angstrom": [10.5, 10.5, 29.0], "elements": "Si Si Si O O Si O Si O O O O O Si O Si O Si O O O Si O O Si O O O O O Si Si Si O Si Si O Si O O O O Si O Si O O O O O Si Si O O O Si Si O O O Si O O Si O O O O O O O O Hf O O O Hf O O O O O O O O O O O Hf Hf O O O O Hf O Hf Hf Hf Hf Hf O O O O Hf O Hf O Hf Hf O O O O Hf O O Hf O Hf Hf Hf O O Hf Hf O Hf Hf O O O O Hf O O O O O O O O O O O O O O Ge Ge O O Ge O Ca O O Ge O Ge O Ca O O Ge", "tags": "1000001001111010101000100000111111001100000110100011111111101111011010001222122122122221111112211121212112121222112111222112211122122121112212211111111111111111111111", "positions_angstrom": [[3.728, 5.938, 11.883], [4.351, 6.326, 8.794], [2.448, 8.462, 7.946], [2.838, 4.144, 6.106], [7.627, 9.33, 5.248], [5.653, 1.527, 7.695], [5.018, 0.947, 9.043], [7.677, 0.293, 5.942], [6.146, 0.677, 6.376], [8.688, 9.239, 14.355], [10.047, 3.324, 13.811], [6.807, 4.546, 10.658], [3.872, 6.26, 10.333], [7.079, 5.138, 6.048], [7.332, 9.775, 10.939], [1.261, 4.443, 6.355], [0.982, 3.301, 10.335], [0.442, 7.311, 6.296], [4.599, 9.875, 10.856], [1.574, 8.473, 6.562], [0.241, 3.421, 5.554], [9.214, 2.897, 5.871], [4.014, 7.3, 12.661], [8.537, 1.519, 5.212], [8.112, 7.9, 5.878], [5.745, 7.101, 8.636], [7.882, 7.853, 7.499], [10.353, 6.924, 7.747], [9.245, 4.199, 9.54], [9.923, 9.98, 11.735], [0.082, 7.5, 9.259], [8.921, 9.95, 10.481], [4.803, 8.144, 13.808], [0.444, 6.079, 10.022], [7.291, 6.694, 8.488], [4.309, 4.074, 6.784], [7.426, 3.775, 13.477], [8.92, 4.475, 13.415], [3.362, 9.729, 8.294], [4.557, 2.524, 7.096], [8.149, 4.062, 5.486], [8.451, 0.153, 7.36], [8.473, 1.536, 8.228], [9.491, 8.664, 9.653], [3.762, 0.08, 9.639], [7.405, 5.312, 7.64], [1.466, 8.362, 9.23], [3.285, 7.091, 7.86], [7.002, 2.208, 8.298], [9.685, 7.836, 5.444], [5.962, 10.123, 11.746], [8.274, 5.054, 10.538], [8.146, 6.55, 9.838], [3.584, 3.335, 10.124], [2.234, 5.397, 12.467], [9.722, 1.766, 14.195], [2.966, 3.992, 13.064], [8.941, 0.903, 9.67], [9.073, 1.647, 15.683], [4.376, 4.826, 8.219], [2.375, 2.55, 10.706], [9.088, 5.102, 11.943], [2.801, 4.172, 14.665], [0.333, 4.511, 9.459], [0.984, 4.418, 7.975], [2.532, 0.958, 10.222], [3.665, 8.855, 14.7], [9.368, 2.627, 7.468], [9.224, 5.723, 14.399], [7.318, 6.586, 5.314], [1.026, 5.926, 5.718], [5.529, 4.662, 5.858], [2.994, -0.307, 16.046], [3.78, 5.498, 22.055], [6.268, 0.251, 23.814], [3.781, 8.997, 22.057], [3.51, 2.097, 19.838], [6.31, 5.498, 21.858], [1.063, 5.494, 21.879], [6.554, 5.751, 18.944], [6.267, 3.749, 23.812], [3.468, 0.244, 23.875], [7.308, 0.374, 19.708], [8.708, 7.245, 23.878], [1.022, 3.744, 23.835], [6.268, 7.254, 23.808], [9.037, 1.991, 22.063], [9.722, 3.706, 20.295], [0.554, 3.768, 18.484], [5.549, -0.05, 18.546], [7.189, 3.562, 19.881], [9.856, 1.978, 18.299], [3.328, 1.591, 15.679], [6.31, 9.005, 21.854], [2.319, 5.495, 23.458], [9.689, 8.976, 18.408], [2.507, 5.73, 20.048], [5.748, 3.779, 18.204], [10.155, 0.242, 22.358], [8.375, 9.145, 19.928], [7.56, 8.996, 23.442], [4.258, 6.959, 20.05], [1.064, 8.996, 21.877], [4.569, 3.839, 20.133], [4.928, 1.876, 18.364], [2.319, 1.993, 23.458], [1.988, 3.737, 19.896], [10.152, 3.742, 22.36], [6.218, 4.692, 16.408], [7.56, 5.495, 23.445], [2.319, 8.995, 23.459], [9.037, 8.993, 22.061], [8.994, 7.187, 20.164], [9.792, 0.222, 20.244], [6.312, 1.994, 21.855], [8.421, 2.022, 19.735], [7.656, 7.186, 16.48], [6.888, -0.046, 16.98], [7.56, 1.992, 23.444], [3.468, 7.245, 23.874], [4.899, 3.747, 22.339], [9.138, 7.513, 15.262], [8.242, 5.249, 20.016], [1.064, 1.989, 21.876], [3.783, 1.996, 22.059], [0.032, 7.014, 18.416], [0.395, 0.277, 18.358], [0.445, 8.124, 13.797], [4.898, 7.249, 22.336], [4.9, 0.247, 22.338], [4.02, 9.693, 17.576], [1.023, 7.246, 23.835], [8.706, 3.742, 23.876], [4.493, 0.342, 20.286], [10.153, 7.245, 22.36], [1.265, 7.255, 19.97], [0.208, 7.194, 16.402], [0.376, 0.643, 13.994], [1.024, 0.246, 23.835], [8.71, 0.241, 23.877], [1.984, 1.234, 18.888], [9.038, 5.494, 22.066], [3.466, 3.746, 23.873], [8.535, 1.321, 13.139], [2.466, 2.624, 12.389], [9.493, 5.266, 18.392], [1.568, 5.575, 18.224], [6.003, 1.274, 12.166], [3.819, 3.953, 17.416], [5.492, 7.146, 18.839], [10.129, 9.613, 13.422], [7.379, 2.55, 17.701], [6.304, 1.741, 14.999], [7.0, 2.064, 13.453], [4.435, 4.549, 12.498], [5.598, 2.909, 10.464], [4.882, 7.043, 17.214], [6.479, 8.556, 19.116], [6.139, 6.381, 16.135], [1.205, 3.224, 16.689], [2.868, 3.181, 16.197], [1.173, 10.049, 16.699], [1.48, 6.391, 14.58], [5.689, 7.019, 14.565], [5.778, 9.232, 13.075], [7.451, 1.449, 16.334]]}, "run_times": ["melt and quench of 2 cells with the learned potential PET-MAD, 64 runs (166 atoms): 2,285 to 4,811 s each on 4 vCPUs (AMD EPYC, Intel Xeon).", "r²SCAN relaxation, 128 runs (166 atoms): 95 to 694 s each on 16 vCPUs (AMD EPYC, Intel Xeon).", "HSE06 single point, 4 runs (166 atoms): 393 to 558 s each on 16 vCPUs (AMD EPYC)."]}